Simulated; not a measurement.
{"formula": "LaY4Bi5", "space_group": "Immm", "property": "Bader charges", "method": {"name": "r²SCAN+rVV10, with Bader's analysis of the density", "program": "our DFT code", "known_error": "In our tests on over 100 crystals, our DFT code's and VASP's mean charges of an element differed by 0.01 e in the median, and by about 0.3 e at most, in perchlorates, where our DFT code's match a calculation with all the electrons."}, "notes": ["Sites are numbered by element in the order of the structure's list, and are given only where an element's atoms differ by 0.05 e or more.", "A Bader charge is not an oxidation state: in a salt it's usually smaller, and in an alloy it also counts how the atoms share the space.", "Our own script averages the atoms' charges, and gives any maximum of the density on a bond between two like atoms of a non-metal or metalloid to those atoms.", "Electrons between the atoms, as in an electride, count as an atom's unless the density has a maximum there.", "The values leave out spin–orbit coupling."], "structure": {"cell": {"a": 4.496, "b": 6.37, "c": 22.485}, "sites": [["La", "2a", 0, 0, 0], ["Y", "4i", 0, 0, 0.2026], ["Y", "4i", 0, 0, 0.3994], ["Bi", "2d", 0.5, 0, 0.5], ["Bi", "4j", 0.5, 0, 0.105], ["Bi", "4j", 0.5, 0, 0.3008]], "relaxed_in": "r²SCAN+rVV10", "starting_structure": "a calculated one from the Alexandria database"}, "values": {"mean_charges_e": {"La": 1.53, "Y": 1.71, "Bi": -1.67}, "charges_of_unlike_sites_e": {"Bi1": -1.65, "Bi2": -1.64, "Bi3": -1.71}, "mean_basin_volumes_Å3": {"La": 23.9, "Y": 17.8, "Bi": 45.4}}, "ground_state": {"method": "r²SCAN+rVV10", "program": "our DFT code", "energy_above_hull_meV_per_atom": 12, "magnetic_order": "none"}, "notes_on_the_results": {"notes": ["The remaining notes are on the crystal's structure and ground state.", "Spin–orbit coupling takes the ground state's density of states at the Fermi level from 0.11 to 0.16 per eV per atom."]}, "run_times": {"this_property": ["Our DFT code, r²SCAN+rVV10 single point with Bader charges (10 atoms, 336 k-points): 15 s on 16 vCPUs (AMD EPYC)."]}}